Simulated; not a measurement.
{"material": "amorphous As₃₀Ge₁₂S₃₂Te₂₆", "nominal_atomic_percent": {"As": 30.0, "Ge": 12.0, "S": 32.0, "Te": 26.0}, "how_its_cells_were_made": "A learned potential (a NEP) cooled 6 melts of about 100 atoms (starting temperature 1200 K) at 0.7 K/ps, under 0.3 GPa, and another, PET-MAD, annealed them. VASP, in r²SCAN+rVV10 without spin, then relaxed each glass's atoms and volume at 0 K. The melts were cooled under a load, which was chosen to bring six trial glasses near their measured densities. So fast a quench leaves more disorder than a real glass has, and the composition may really crystallise or unmix.", "cell": "Number 2 of 6. One cell's values scatter about the glass's.", "atoms_in_the_cell": {"As": 30, "Ge": 12, "S": 32, "Te": 26}, "structure": {"method": "A learned potential's quench, last relaxed in r²SCAN+rVV10 by our DFT code.", "cubic_cell_side_angstrom": 14.256, "positions_angstrom": {"As": [[5.51, 8.88, 9.31], [5.77, 2.78, 0.24], [0.74, 12.18, 12.63], [13.09, 12.45, 14.14], [5.75, 9.05, 4.7], [13.57, 1.62, 5.84], [10.93, 6.66, 0.84], [10.99, 0.21, 3.71], [4.74, 3.92, 10.65], [12.37, 14.01, 6.92], [13.73, 3.48, 8.56], [9.05, 1.29, 6.06], [4.48, 9.61, 1.49], [1.79, 3.57, 4.58], [11.6, 4.25, 0.42], [6.45, 11.62, 7.21], [8.32, 8.55, 13.61], [14.22, 5.08, 5.38], [3.12, 11.47, 10.46], [0.03, 12.19, 2.04], [10.05, 13.56, 12.96], [0.44, 9.71, 13.01], [3.59, 7.74, 0.12], [8.03, 2.5, 8.08], [8.93, 9.28, 11.3], [13.71, 4.08, 12.22], [3.51, 8.9, 3.69], [12.76, 10.29, 6.87], [2.62, 8.64, 12.25], [13.85, 4.48, 1.51]], "Ge": [[8.34, 13.39, 1.65], [4.2, 0.59, 9.66], [8.55, 4.37, 1.97], [5.3, 0.03, 2.83], [9.55, 4.21, 7.12], [5.16, 3.53, 2.59], [6.62, 5.45, 7.94], [6.52, 11.28, 4.0], [8.74, 12.41, 9.97], [2.53, 1.42, 7.31], [11.92, 10.68, 10.3], [13.04, 0.66, 0.17]], "S": [[7.47, 0.64, 3.01], [10.15, 3.15, 5.26], [4.37, 1.8, 3.8], [7.31, 13.29, 8.51], [3.81, 10.2, 8.65], [9.51, 0.03, 10.88], [7.64, 3.97, 14.21], [7.77, 11.2, 11.57], [1.17, 0.3, 5.97], [10.3, 11.26, 8.84], [4.02, 10.41, 12.22], [7.99, 14.09, 13.84], [2.12, 1.39, 9.56], [4.63, 13.08, 10.93], [7.35, 11.4, 1.9], [6.18, 3.41, 7.14], [2.66, 3.57, 6.7], [7.09, 4.12, 3.61], [4.49, 0.31, 7.46], [9.33, 6.43, 2.39], [8.45, 6.15, 6.85], [10.43, 3.15, 2.02], [10.46, 0.66, 7.7], [5.69, 1.87, 10.74], [11.14, 1.26, 13.3], [10.54, 13.09, 1.97], [4.81, 12.71, 4.36], [11.68, 12.83, 5.12], [7.29, 9.73, 8.13], [9.53, 6.66, 13.23], [10.98, 9.89, 12.17], [8.05, 11.82, 5.58]], "Te": [[10.01, 3.6, 10.81], [11.05, 6.1, 10.4], [0.04, 9.1, 4.95], [5.99, 7.1, 13.35], [4.28, 13.64, 0.54], [3.95, 4.26, 13.16], [11.88, 5.35, 7.85], [3.38, 5.29, 3.37], [0.23, 6.16, 13.84], [13.31, 1.24, 2.86], [12.42, 9.71, 2.43], [7.09, 5.24, 10.52], [13.47, 12.75, 10.56], [1.12, 6.99, 6.73], [10.05, 9.85, 3.85], [4.58, 6.98, 7.66], [0.85, 5.09, 10.26], [10.83, 8.66, 6.16], [1.29, 10.06, 1.2], [12.44, 2.15, 10.37], [1.87, 14.25, 1.76], [13.38, 6.4, 3.26], [6.24, 7.83, 2.39], [2.18, 10.93, 4.74], [0.82, 2.07, 13.41], [13.28, 8.81, 8.99]]}}, "density": {"method": "The volume that VASP's r²SCAN+rVV10 gave after the learned potential's quench.", "known_error": "It was about 4% under the measured density in 32 chalcogenide glasses and films.", "g_per_cm3": 4.28}, "thermal_conductivity": {"method": "Calculated by the harmonic theory of Allen and Feldman, in r²SCAN+rVV10 without spin, by our plane-wave PAW DFT code. That relaxed the cell's atoms again at its volume, to 0.003 eV/Å, and found its force constants by perturbation theory, at 300 eV and Γ. They were interpolated to 4×4×4 wavevectors, with the long-ranged forces of the Born charges. A mode's diffusivity sums its couplings to the others by the heat flux, and we gave that sum's delta function a Gaussian's standard deviation of 0.46 meV, which is four spacings of the lower half of the modes. The modes have Bose–Einstein statistics, and the structure is frozen at every temperature. Anharmonicity, the long free paths of sound waves, any electrons' heat and a film's interfaces are left out.", "known_error": "It usually reads low, and it failed its check on changes. For about 35 chalcogenide glasses and films at room temperature, it gave a median of about 0.75 of the measured value, and 0.6 to 1.15 for eight in ten. Most bulk selenides read about 0.7, as did Ge₂Sb₂Te₅, the best-measured film, while one laboratory's films and two Te-rich glasses mostly read high. It followed the changes among bulk Ge–Ga–Se glasses, but among like tellurides it did worse than assuming none. Other temperatures are unchecked, and many such glasses soften or crystallise below 600 K.", "at_300_k_w_per_m_k": 0.148, "along_x_y_and_z_at_300_k_w_per_m_k": [0.152, 0.14, 0.152], "by_temperature_w_per_m_k": {"100 K": 0.133, "150 K": 0.141, "200 K": 0.145, "250 K": 0.147, "300 K": 0.148, "400 K": 0.149, "500 K": 0.15, "600 K": 0.15}}, "dielectric_response": {"method": "Perturbation theory in r²SCAN+rVV10 by our DFT code, on one shifted k-point, with the ions' part from the harmonic modes at Γ. One soft mode can dominate that part in a cell.", "known_error": "These weren't checked against measurements, and defect levels in a quenched cell's gap can inflate them. In 99 chalcogenide cells the electronic constant was a median 6% above that of a method in VASP, and the static one 9%. In this cell, the program warned that the k-points may be too few for this response.", "electronic_dielectric_constant": 10.5, "static_dielectric_constant": 16.0, "mean_born_charges_e": {"As": 1.03, "Ge": 2.8, "S": -1.63, "Te": -0.47}}, "run_times": ["r²SCAN+rVV10 relaxation, perturbation theory with a field and Allen–Feldman sums in our DFT code (100 atoms): 875 s on 16 vCPUs (AMD EPYC)."]}